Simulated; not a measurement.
{"formula": "HfZrPd2Cu2In2", "space_group": "P-4m2", "property": "relaxed structure and formation energy", "method": {"name": "r²SCAN", "program": "dft", "known_error": "On alloys and other crystals with few anions or none in our tests, it missed measured formation enthalpies by 0.05 eV per atom and volumes by 1.5% on average. Its competing phases and elements may have used one too. Put on one zero, their energies agreed within 0.13 meV per atom in nine of ten, but about one magnetic run in fifty ended in another state."}, "notes": ["A learned potential took the relaxation's first steps, and DFT finished it. No distortion of lower symmetry was looked for, except any that an order of spins or orbitals brings, so the crystal may be unstable against one.", "The values with spin–orbit coupling rest on a further run, with no atom moved. All the others leave it out.", "The hull is built from a list of measured and predicted phases of these elements, in the same method. Most of those were relaxed by a learned potential and then loosely by DFT, which in a few left the potential's cell as it was.", "In our tests the cohesive energies of 22 transition metals missed by 0.4 eV per atom on average, and a compound carries its elements' errors in proportion.", "The states at the Fermi level are averaged over about 0.1 eV.", "A label such as In1 counts that element's sites, in the structure's order.", "Our list of phases has no other structure of this formula, so none was compared."], "values": {"formation_energy_eV_per_atom": -0.508, "energy_above_hull_meV_per_atom": 3, "cohesive_energy_eV_per_atom": 4.61, "band_gap_eV": 0.0, "states_at_fermi_level_per_eV_per_atom": 0.36, "unenhanced_sommerfeld_coefficient_mJ_per_K2_per_mol_of_atoms": 0.85, "density_g_per_cm3": 10.27, "volume_Å3_per_atom": 16.97, "magnetic_order": "none", "formation_energy_with_spin_orbit_eV_per_atom": -0.508, "band_gap_with_spin_orbit_eV": 0.0, "states_at_fermi_level_with_spin_orbit_per_eV_per_atom": 0.36, "dimensions_of_bonding": 3, "is_polar": false, "nearest_neighbours_Å": {"Cu–In": 2.79, "Hf–Cu": 2.79, "Hf–Pd": 2.79, "Pd–In": 2.79, "Zr–Pd": 2.82}, "neighbours": {"Hf": "4 Cu at 2.79 Å, 4 Pd at 2.79 Å and 6 In (4 at 3.23 and 2 at 3.25 Å)", "Zr": "4 Pd at 2.82 Å, 4 Cu at 2.82 Å and 6 In (4 at 3.23 and 2 at 3.25 Å)", "Pd": "2 Hf at 2.79 Å, 4 In (2 at 2.79 and 2 at 2.82 Å), 2 Zr at 2.82 Å and 6 Cu (1 at 3.19, 4 at 3.23 and 1 at 3.31 Å)", "Cu": "2 Hf at 2.79 Å, 4 In (2 at 2.79 and 2 at 2.82 Å), 2 Zr at 2.82 Å and 6 Pd (1 at 3.19, 4 at 3.23 and 1 at 3.31 Å)", "In1": "4 Cu at 2.79 Å, 4 Pd at 2.79 Å, 4 Hf at 3.23 Å and 2 Zr at 3.25 Å", "In2": "4 Pd at 2.82 Å, 4 Cu at 2.82 Å, 4 Zr at 3.23 Å and 2 Hf at 3.25 Å"}, "lowest_mixture_of_other_formulas": [{"formula": "HfPdCu4", "space_group": "F-43m", "share_of_atoms": 0.375, "formation_energy_eV_per_atom": -0.333, "structure_is_from": "OQMD"}, {"formula": "Pd2HfIn", "space_group": "Fm-3m", "share_of_atoms": 0.25, "formation_energy_eV_per_atom": -0.733, "structure_is_from": "the Materials Project"}, {"formula": "ZrIn2", "space_group": "I4_1/amd", "share_of_atoms": 0.188, "formation_energy_eV_per_atom": -0.4, "structure_is_from": "the Materials Project"}, {"formula": "ZrPdIn", "space_group": "P-62c", "share_of_atoms": 0.188, "formation_energy_eV_per_atom": -0.683, "structure_is_from": "our own calculations"}], "energy_above_that_mixture_meV_per_atom": 3}, "structure": {"cell": {"a": 4.567, "c": 6.508}, "sites": [["Hf", "1a", 0, 0, 0], ["Zr", "1c", 0.5, 0.5, 0.5], ["Pd", "2g", 0, 0.5, 0.2456], ["Cu", "2g", 0, 0.5, 0.7547], ["In", "1b", 0.5, 0.5, 0], ["In", "1d", 0, 0, 0.5]], "relaxed_in": "r²SCAN", "before_relaxation": {"source": "a calculated one from the Open Quantum Materials Database", "space_group": "P-4m2", "cell": {"a": 4.608, "c": 6.538}, "sites": [["Hf", "1a", 0, 0, 0], ["Zr", "1c", 0.5, 0.5, 0.5], ["Pd", "2g", 0, 0.5, 0.2443], ["Cu", "2g", 0, 0.5, 0.7534], ["In", "1b", 0.5, 0.5, 0], ["In", "1d", 0, 0, 0.5]]}}, "notes_on_the_results": {"notes": ["The formation energy is relative to hcp Hf, ω-Zr (lower in r²SCAN than its usual form), fcc Pd (ferromagnetic in r²SCAN, unlike the real metal; the moments lower that metal by about 10 meV per Pd atom), fcc Cu and tetragonal In.", "No lower state came from starting with parallel or opposed spins."]}, "run_times": {"relaxation_and_ground_state": ["The learned potential PET-MAD, first guess at the structure, which DFT may not use (8 atoms): 13 s on 4 vCPUs (Intel Xeon).", "r²SCAN single point, 9 runs: from 13 s (8 atoms, 64 k-points, spin-polarised) to 41 s (16 atoms, 128 k-points, spin-polarised, light settings) on 4 vCPUs (AMD EPYC), summing to 3.9 min.", "r²SCAN single point (16 atoms, 128 k-points, spin-polarised, light settings): 30 s on 16 vCPUs (AMD EPYC).", "r²SCAN relaxation (8 atoms, 256 k-points, 4 steps): 23 s on 4 vCPUs (AMD EPYC).", "r²SCAN relaxation (8 atoms, 640 k-points, 4 steps): 17 s on 16 vCPUs (AMD EPYC).", "r²SCAN single point with band energies (8 atoms, 360 k-points, bands at 157 k-points): 33 s on 4 vCPUs (AMD EPYC).", "r²SCAN single point with density of states (8 atoms, 245 k-points, 1,960-point k-mesh for the density of states): 25 s on 4 vCPUs (AMD EPYC).", "r²SCAN+SOC single point with density of states (8 atoms, 245 k-points, 1,960-point k-mesh for the density of states): 50 s on 16 vCPUs (AMD EPYC).", "Together these used 48 vCPU-minutes."]}}